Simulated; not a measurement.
{"formula": "(NH4)4(UO2)2(C2O4)3(SCN)2·2H2O", "space_group": "P-1", "property": "Bader charges", "method": {"name": "r²SCAN+rVV10, with Bader's analysis of the density", "program": "our DFT code", "known_error": "In our tests on over 100 crystals, our DFT code's and VASP's mean charges of an element differed by 0.01 e in the median, and by about 0.3 e at most, in perchlorates, where our DFT code's match a calculation with all the electrons."}, "notes": ["Sites are numbered by element in the order of the structure's list, and are given only where an element's atoms differ by 0.05 e or more.", "A Bader charge is not an oxidation state: in a salt it's usually smaller, and in an alloy it also counts how the atoms share the space.", "Our own script averages the atoms' charges, and gives any maximum of the density on a bond between two like atoms of a non-metal or metalloid to those atoms.", "The values leave out spin–orbit coupling.", "The remaining notes are on the crystal's structure and ground state.", "With spin–orbit coupling a gap in r²SCAN+rVV10 is usually too narrow, so it needn't be nearer the real one than the gap without."], "caution": "The crystal's structure or ground state is in some doubt; see the notes after the results.", "structure": {"cell": {"a": 7.678, "b": 8.705, "c": 9.219, "alpha": 71.41, "beta": 92.57, "gamma": 90.87}, "sites": [["U", "2i", 0.2032, 0.2686, 0.3772], ["C", "2i", 0.0625, 0.6076, 0.1312], ["C", "2i", 0.1584, 0.7828, 0.3827], ["C", "2i", 0.2349, 0.5753, 0.0649], ["C", "2i", 0.4462, 0.9566, 0.5693], ["O", "2i", 0.0196, 0.4938, 0.2506], ["O", "2i", 0.0209, 0.2667, 0.9316], ["O", "2i", 0.0951, 0.1516, 0.2739], ["O", "2i", 0.2867, 0.6741, 0.9463], ["O", "2i", 0.3214, 0.3865, 0.4758], ["O", "2i", 0.3089, 0.4427, 0.143], ["O", "2i", 0.3014, 0.0199, 0.5757], ["O", "2i", 0.3982, 0.2093, 0.9793], ["O", "2i", 0.4903, 0.1693, 0.3367], ["N", "2i", 0.0295, 0.7662, 0.4519], ["N", "2i", 0.1757, 0.9975, 0.8689], ["N", "2i", 0.3445, 0.5031, 0.7303], ["H", "2i", 0.1009, 0.0986, 0.853], ["H", "2i", 0.1105, 0.8932, 0.9284], ["H", "2i", 0.2078, 0.9879, 0.7648], ["H", "2i", 0.2111, 0.5072, 0.7098], ["H", "2i", 0.2866, 1.0117, 0.9293], ["H", "2i", 0.2983, 0.2257, 0.0331], ["H", "2i", 0.3748, 0.3931, 0.813], ["H", "2i", 0.3804, 0.5946, 0.773], ["H", "2i", 0.4066, 0.5126, 0.6323], ["H", "2i", 0.5018, 0.7563, 0.969], ["S", "2i", 0.3316, 0.8061, 0.287]], "relaxed_in": "r²SCAN+rVV10", "starting_structure": "a calculated one from the Materials Project"}, "values": {"mean_charges_e": {"U": 3.08, "C": 1.43, "O": -1.18, "N": -1.27, "H": 0.53, "S": 0.3}, "charges_of_unlike_sites_e": {"C1": 1.73, "C2": 0.49, "C3": 1.75, "C4": 1.75, "O1": -1.24, "O2": -1.27, "O3": -0.91, "O4": -1.26, "O5": -0.95, "O6": -1.25, "O7": -1.25, "O8": -1.22, "O9": -1.25, "N1": -1.46, "N2": -1.17, "N3": -1.17, "H1": 0.49, "H2": 0.53, "H3": 0.52, "H4": 0.51, "H5": 0.49, "H6": 0.6, "H7": 0.51, "H8": 0.51, "H9": 0.49, "H10": 0.63}, "mean_basin_volumes_Å3": {"U": 14.8, "C": 6.1, "O": 16.2, "N": 16.9, "H": 2.5, "S": 29.3}}, "ground_state": {"method": "r²SCAN+rVV10", "program": "our DFT code", "energy_above_hull_meV_per_atom": 74, "magnetic_order": "none"}, "notes_on_the_results": {"notes": ["The remaining notes are on the crystal's structure and ground state.", "In our tests on crystals of molecules, so narrow a gap in r²SCAN+rVV10 was typically 25 to 40% narrower than HSE06's, which may itself be too narrow."]}, "run_times": {"this_property": ["Our DFT code, r²SCAN+rVV10 single point with Bader charges (56 atoms, 72 k-points): 93 s on 16 vCPUs (Intel Xeon)."]}}